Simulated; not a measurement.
{"material": "W(110) on MoSi₂(001) (molybdenum disilicide structure)", "family": "metal films on silicides and a germanide", "design": {"metal": "W(110)", "substrate": "MoSi2(001)"}, "interface": "W(110) on MoSi₂(001) (molybdenum disilicide structure)", "metal_structure": "bcc", "model": "A clean film on a clean face, at 0 K. It is strained to a common cell with at least six of its atoms to a layer, and never to a smaller one or a multiple of that, even where the two lattices match, so it usually meets the face at many different sites. The work of adhesion is the work to part them, or twice the metal's surface energy if that is less. The contact angle follows from it by the Young–Dupré equation.", "method": "r²SCAN+rVV10 with PAW at 450 eV, in the DFT code. The learned potential PET-MAD searched for the face's reconstruction and the film's placing, and DFT relaxed the lowest that it found, with the ceramic's lower half held and the film's outer layers rigid. There is no dipole correction. Each material's crystal and surface energy, and an insulator's band edges, were calculated once beforehand, and aren't among this design's timed runs.", "check_against_measurements": {"summary": "No measurement of wetting was found for these crystals, so the values are unchecked. On insulating oxides and halides, the same method's changes were 0.73 J/m² off, against 0.84 for predicting none.", "properties": {}}, "work_of_adhesion_J_per_m2": 5.08, "work_to_part_J_per_m2": 5.08, "work_to_part_before_sides_relax_J_per_m2": 5.2, "work_to_part_by_PET_MAD_J_per_m2": 4.01, "given_back_as_sides_relax_J_per_m2": {"film": 0.1, "ceramic": 0.01}, "contact_angle_degrees": 73, "metal_surface_energy_J_per_m2": 3.91, "ceramic_surface_energy_mean_of_both_faces_J_per_m2": 2.74, "first_layer_above_highest_ceramic_atom_angstrom": 2.01, "first_layer_to_nearest_ceramic_atom": {"W–Si": {"least_angstrom": 2.43, "mean_angstrom": 2.47, "film_atoms": 7, "film_atoms_near_the_least": 7, "near_means_within_angstrom": 0.35}, "W–Mo": {"least_angstrom": 3.43, "mean_angstrom": 3.45, "film_atoms": 7, "film_atoms_near_the_least": 7, "near_means_within_angstrom": 0.35}}, "in_the_top_angstrom_of_a_cell_of_the_bare_face": "1 Si", "area_angstrom2": 51.1, "film_principal_strains": [0.0215, 0.0112], "angle_as_laid_between_film_shortest_in_plane_bond_and_face_shortest_repeat_degrees": 9.5, "k_mesh": [6, 2, 1], "crystals": ["MoSi₂ is indexed in I4/mmm, with a = 3.197 Å, c = 7.811 Å, as DFT relaxed it. It started from the Crystallography Open Database's entry 1010282, which PET-MAD relaxed first."], "structure_relaxed_by_PET_MAD": {"cell_angstrom": [[3.197, 3.197, 0.0], [-6.393, 9.59, 0.0], [0.0, 0.0, 29.874]], "elements": ["Si", "Si", "Si", "Si", "Si", "Mo", "Mo", "Mo", "Mo", "Mo", "Si", "Si", "Si", "Si", "Si", "Si", "Si", "Si", "Si", "Si", "Mo", "Mo", "Mo", "Mo", "Mo", "Si", "Si", "Si", "Si", "Si", "Si", "Si", "Si", "Si", "Si", "Mo", "Mo", "Mo", "Mo", "Mo", "Si", "Si", "Si", "Si", "Si", "W", "W", "W", "W", "W", "W", "W", "W", "W", "W", "W", "W", "W", "W", "W", "W", "W", "W", "W", "W", "W", "W", "W", "W", "W", "W", "W", "W"], "positions_angstrom": [[-1.598, 7.992, 5.5], [-4.795, 7.992, 5.5], [1.598, 1.599, 5.5], [1.598, 4.795, 5.5], [-1.598, 4.795, 5.5], [-3.197, 6.394, 6.724], [-3.197, 9.59, 6.724], [0.0, 0.0, 6.724], [0.0, 3.197, 6.724], [0.0, 6.394, 6.724], [-1.598, 7.992, 8.0], [-4.795, 7.992, 8.0], [1.599, 1.599, 8.0], [1.599, 4.795, 8.0], [-1.598, 4.795, 8.0], [-3.196, 6.394, 9.302], [-3.196, 9.59, 9.302], [0.0, 0.0, 9.302], [0.0, 3.197, 9.302], [0.0, 6.394, 9.302], [-1.598, 7.992, 10.603], [-4.795, 7.992, 10.603], [1.598, 1.598, 10.603], [1.598, 4.795, 10.603], [-1.598, 4.795, 10.603], [-3.187, 6.403, 11.892], [-3.2, 9.587, 11.891], [-0.01, -0.009, 11.893], [-0.004, 3.195, 11.891], [0.008, 6.404, 11.892], [-1.583, 8.008, 13.192], [-4.803, 7.987, 13.184], [-4.812, 11.173, 13.197], [1.593, 4.788, 13.185], [-1.584, 4.812, 13.193], [-3.183, 6.422, 14.472], [-3.204, 9.576, 14.48], [-6.416, 9.567, 14.477], [-0.014, 3.191, 14.482], [0.028, 6.408, 14.472], [-1.511, 8.002, 15.711], [-4.83, 7.977, 15.678], [-4.841, 11.142, 15.719], [1.586, 4.76, 15.678], [-1.588, 4.88, 15.712], [0.95, 10.054, 17.783], [-1.724, 9.66, 17.678], [-1.221, 12.512, 17.725], [-3.905, 12.066, 17.808], [-3.463, 14.75, 17.723], [-6.317, 14.246, 17.678], [0.475, 7.329, 17.786], [-1.065, 5.774, 19.942], [-0.609, 8.516, 19.941], [-0.128, 11.285, 19.901], [-2.833, 10.852, 19.921], [-2.364, 13.61, 19.953], [-5.124, 13.14, 19.92], [-4.69, 15.844, 19.902], [1.022, 10.145, 22.139], [-1.718, 9.688, 22.139], [-1.261, 12.428, 22.139], [-4.001, 11.971, 22.139], [-3.545, 14.711, 22.139], [-6.285, 14.255, 22.139], [0.565, 7.405, 22.139], [-1.033, 5.806, 24.374], [-0.576, 8.546, 24.374], [-0.12, 11.286, 24.374], [-2.86, 10.83, 24.374], [-2.403, 13.57, 24.374], [-5.143, 13.113, 24.374], [-4.686, 15.853, 24.374]]}, "structure_relaxed_by_DFT": {"cell_angstrom": [[3.197, 3.197, 0.0], [-6.393, 9.59, 0.0], [0.0, 0.0, 29.874]], "elements": ["Si", "Si", "Si", "Si", "Si", "Mo", "Mo", "Mo", "Mo", "Mo", "Si", "Si", "Si", "Si", "Si", "Si", "Si", "Si", "Si", "Si", "Mo", "Mo", "Mo", "Mo", "Mo", "Si", "Si", "Si", "Si", "Si", "Si", "Si", "Si", "Si", "Si", "Mo", "Mo", "Mo", "Mo", "Mo", "Si", "Si", "Si", "Si", "Si", "W", "W", "W", "W", "W", "W", "W", "W", "W", "W", "W", "W", "W", "W", "W", "W", "W", "W", "W", "W", "W", "W", "W", "W", "W", "W", "W", "W"], "positions_angstrom": [[-1.598, 7.992, 5.5], [-4.795, 7.992, 5.5], [1.598, 1.599, 5.5], [1.598, 4.795, 5.5], [-1.598, 4.795, 5.5], [-3.197, 6.394, 6.724], [-3.197, 9.59, 6.724], [0.0, 0.0, 6.724], [0.0, 3.197, 6.724], [0.0, 6.394, 6.724], [-1.598, 7.992, 8.0], [-4.795, 7.992, 8.0], [1.599, 1.599, 8.0], [1.599, 4.795, 8.0], [-1.598, 4.795, 8.0], [-3.196, 6.394, 9.302], [-3.196, 9.59, 9.302], [0.0, 0.0, 9.302], [0.0, 3.197, 9.302], [0.0, 6.394, 9.302], [-1.598, 7.992, 10.603], [-4.795, 7.992, 10.603], [1.598, 1.598, 10.603], [1.598, 4.795, 10.603], [-1.598, 4.795, 10.603], [-3.192, 6.396, 11.9], [-3.199, 9.588, 11.902], [-0.005, -0.006, 11.9], [-0.001, 3.194, 11.902], [0.003, 6.398, 11.9], [-1.587, 8.0, 13.211], [-4.8, 7.988, 13.206], [-4.81, 11.174, 13.215], [1.595, 4.79, 13.204], [-1.59, 4.807, 13.211], [-3.19, 6.408, 14.505], [-3.2, 9.58, 14.518], [-6.41, 9.574, 14.498], [-0.008, 3.194, 14.516], [0.015, 6.4, 14.503], [-1.541, 7.998, 15.715], [-4.826, 7.992, 15.688], [-4.839, 11.144, 15.734], [1.598, 4.769, 15.685], [-1.588, 4.85, 15.716], [0.962, 10.074, 17.772], [-1.73, 9.677, 17.69], [-1.198, 12.498, 17.734], [-3.908, 12.065, 17.786], [-3.477, 14.774, 17.73], [-6.296, 14.239, 17.693], [0.494, 7.341, 17.771], [-1.048, 5.784, 19.938], [-0.598, 8.53, 19.939], [-0.119, 11.29, 19.906], [-2.828, 10.852, 19.922], [-2.362, 13.61, 19.945], [-5.121, 13.143, 19.92], [-4.682, 15.853, 19.907], [1.03, 10.152, 22.132], [-1.71, 9.696, 22.132], [-1.253, 12.436, 22.132], [-3.993, 11.979, 22.132], [-3.537, 14.719, 22.132], [-6.277, 14.263, 22.132], [0.574, 7.412, 22.132], [-1.025, 5.814, 24.368], [-0.568, 8.554, 24.368], [-0.112, 11.294, 24.368], [-2.852, 10.838, 24.368], [-2.395, 13.578, 24.368], [-5.135, 13.121, 24.368], [-4.678, 15.861, 24.368]]}, "run_times": ["search of a film's placings with PET-MAD (73 atoms): 58 s on 16 vCPUs (Intel Xeon).", "r²SCAN+rVV10 relaxation of a slab, 5 runs (28 to 73 atoms): 35 to 116 s each on 16 vCPUs (AMD EPYC, Intel Xeon)."]}